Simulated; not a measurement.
{"formula": "Sr2Au4Ge3Sb", "space_group": "P-4m2", "property": "optical response and colour of a metal", "method": {"name": "r²SCAN", "program": "dft", "known_error": "In our tests on 21 metals, its reflectance near 633 nm missed the measured one by 4 percentage points in the median, but by 19 to 28 in copper, TiN and AuAl₂, and in an earlier test by 38 in VN."}, "notes": ["The spectrum is that of independent particles, without local fields or spin–orbit coupling. The free electrons' damping isn't calculated, but taken as 0.1 eV. The transitions between bands are smeared by 0.1 eV, and their lifetimes, which would smooth peaks and dips, are left out.", "A reflectance is a flat surface's at normal incidence, and the colour is that of its mirror reflection in daylight. They and ε are means over polarisations. The film is free-standing and has that mean ε, and the sunlight is AM1.5G. The sphere is far smaller than the wavelength, and a value for a range is a mean over photon energy. The dip is the lowest clear local minimum from 390 to 750 nm, and its place is only rough.", "r²SCAN puts the filled d bands of Au too high, so any transitions from them begin too low, in a true metal by some tenths of an eV.", "The lowest plasmon is taken as the first energy at which ε₁ rises through zero with an ε₂ under 2, or under 5 if that zero is sharp. The strongest peak of energy loss can lie far higher. Over 8 eV ε₁ often grazes zero, so the plasmon can be many eV wide, and another zero could have counted. Its energy hasn't been tested against measurement."], "values": {"unscreened_plasma_energy_of_free_electrons_eV": 4.4, "least_unscreened_plasma_energy_over_polarisations_eV": 3.91, "polarisation_of_plasmon_and_onset": "across c", "lowest_plasmon_eV": 12.41, "interband_onset_eV": null, "reflectance_percent": {"450 nm": 47, "550 nm": 44, "633 nm": 49, "650 nm": 52}, "permittivity_at_633_nm": {"ε1": -2.9, "ε2": 11}, "dip_in_reflectance": {"wavelength_nm": 580, "reflectance_percent": 42}, "interband_ε2": {"0.5 eV": 82, "0.75 eV": 46, "1 eV": 27, "1.25 eV": 19, "1.5 eV": 15, "2 eV": 10, "3 eV": 12, "5 eV": 6.9}, "plasmonic_quality_−ε1/ε2_at_633_nm": 0.27, "colour_CIELAB": {"L*": 73, "a*": 0, "b*": -2, "C*": 2}, "sunlight_absorbed_by_an_opaque_piece_percent": 40, "daylight_through_a_10_nm_film_percent": 35, "width_of_hyperbolic_range_eV": 0.0, "absorption_of_a_small_sphere_in_water_um2_per_um3": {"400 to 700 nm": 20, "700 to 1350 nm": 7.1}, "mean_interband_ε2_from_800_to_2500_nm": 34}, "structure": {"cell": {"a": 4.55, "c": 10.917}, "sites": [["Sr", "2g", 0, 0.5, 0.2371], ["Au", "1a", 0, 0, 0], ["Au", "1b", 0.5, 0.5, 0], ["Au", "2g", 0, 0.5, 0.6468], ["Ge", "1c", 0.5, 0.5, 0.5], ["Ge", "2g", 0, 0.5, 0.8763], ["Sb", "1d", 0, 0, 0.5]], "relaxed_in": "r²SCAN", "starting_structure": "a calculated one from the Alexandria database"}, "ground_state": {"method": "r²SCAN", "program": "dft", "energy_above_hull_meV_per_atom": 67, "magnetic_order": "none"}, "notes_on_the_results": {"notes": ["The free electrons' plasma energy is 4.40 eV (4.6 across c and 3.9 along c). The plasmon is given for light polarised across c, where the crystal conducts best. That polarisation's ε₁ first rises through zero at 2.13 eV, but with an ε₂ of 13 that is too damped to count as a plasmon. The lowest zero that is sharp, or has little loss, is the plasmon at 12.41 eV.", "Up to 8 eV, the mean ε₂ of the transitions between bands has a local peak of 13 at 2.4 eV. For light polarised across c, the ε₂ of the transitions between bands is already over 1 at 0.3 eV, the lowest energy that is looked at, so no onset is given. A clear window, in which it stays under 1 just above the plasmon, is looked for only where the plasmon lies under 5 eV.", "At 633 nm, by axis, ε is −3.8 + 12i across c and −1.0 + 8.2i along c. Depending on the polarisation, it reflects 53% across c and 42% along c, a contrast of 11 points.", "Between 0.5 and 5 eV, a small sphere of it in water absorbs with its most prominent peak at 2.00 eV, where its cross-section for each volume is 20 μm² per μm³ and ε is −0.32 + 7.8i for the polarisation that absorbs most. By 5 eV that cross-section has risen further, to 68. The sphere's plasmon needs ε₁ near −3.5 and a small ε₂.", "From 2.23 eV to 3.15 eV, ε₁ is negative for one polarisation and positive for another, and that is the widest of several such stretches. But to count as hyperbolic it has to be larger in size than ε₂ in both, and no such range is 0.05 eV wide. Within that stretch it comes nearest at 2.60 eV, where ε is −3.7 + 12i across c and 5.3 + 13i along c."]}, "run_times": {"this_property": ["r²SCAN single point with independent-particle optics (10 atoms, 256 k-points, 128-point k-mesh for the optics, 152 bands, k·p interpolation between the k-points): 1.9 min on 4 vCPUs (AMD EPYC)."]}}